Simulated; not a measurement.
{"formula": "SrFeIrO6", "space_group": "P312", "property": "altermagnetism and spin splitting", "method": {"name": "r²SCAN+U (U = 2.5 eV on Fe)", "program": "dft", "known_error": "Its classing of a given order agreed with a second analysis for all 137 antiferromagnets in our tests, so it is as sure as the calculated order and structure."}, "notes": ["These values belong to the calculated collinear order, which may well not be the real one, and another order would have others.", "The values leave out spin–orbit coupling.", "The remaining notes are on the crystal's structure and ground state.", "With spin–orbit coupling a gap in r²SCAN+U is usually too narrow, so it needn't be nearer the real one than the gap without.", "The magnetic orders were compared without spin–orbit coupling, which is strong on Ir, and can change which is lowest.", "r²SCAN+U can choose the wrong magnetic order, or give one to a crystal that really has none."], "caution": "The crystal's structure or ground state is in some doubt; see the notes after the results.", "structure": {"cell": {"a": 5.121, "c": 5.391}, "sites": [["Sr", "1a", 0, 0, 0], ["Fe", "1d", "1/3", "2/3", 0.5], ["Ir", "1f", "2/3", "1/3", 0.5], ["O", "6l", 0.3757, 0.0045, 0.6978]], "relaxed_in": "r²SCAN+U (U = 2.5 eV on Fe)", "starting_structure": "a calculated one from the Alexandria database"}, "values": {"is_altermagnet": false, "largest_spin_moment_within_a_sphere_μB": 3.41}, "ground_state": {"method": "r²SCAN+U", "program": "dft", "energy_above_hull_meV_per_atom": 46, "magnetic_order": "antiferromagnetic", "kind_of_order_is_decided_in_this_method": false}, "notes_on_the_results": {"notes": ["In the calculated order, spins are opposed in 1/3 of the Fe–Ir pairs at 2.96 Å. The real crystal's pattern can be another.", "It isn't an altermagnet, since a translation takes one spin's atoms to the other's, which makes the two spins' bands the same at every k-point. None of the orders that were searched is one.", "The remaining notes are on the crystal's structure and ground state.", "The magnetic order is undecided, since the states that were compared may fill their orbitals differently.", "In its magnetic order, a distortion strains the crystal by up to 2.0% and shifts atoms by up to 0.09 Å, which is averaged out in the structure that is given.", "The crystal has moments on Ir, which has no U, and in our tests on such compounds the gap in r²SCAN+U was typically a third of HSE06's."]}}